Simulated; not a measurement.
{"formula": "V2MoCr8", "space_group": "C2/m", "property": "Bader charges", "method": {"name": "r²SCAN, with Bader's analysis of the density", "program": "our DFT code", "known_error": "In our tests on over 100 crystals, our DFT code's and VASP's mean charges of an element differed by 0.01 e in the median, and by about 0.3 e at most, in perchlorates, where our DFT code's match a calculation with all the electrons."}, "notes": ["Sites are numbered by element in the order of the structure's list, and are given only where an element's atoms differ by 0.05 e or more.", "A Bader charge is not an oxidation state: in a salt it's usually smaller, and in an alloy it also counts how the atoms share the space.", "Our own script averages the atoms' charges, and gives any maximum of the density on a bond between two like atoms of a non-metal or metalloid to those atoms.", "Electrons between the atoms, as in an electride, count as an atom's unless the density has a maximum there.", "The remaining notes are on the crystal's structure and ground state.", "r²SCAN puts the magnetic metals Cr, Fe and Co too low in energy beside many of their compounds, so one that has been made can seem unstable, most of all where that element is among its competing phases.", "r²SCAN can give a metal moments that are too large, or that the real one lacks, and can choose the wrong order."], "values": {"mean_charges_e": {"V": 0.38, "Mo": -0.43, "Cr": -0.04}, "charges_of_unlike_sites_e": {"Cr1": -0.08, "Cr2": -0.07, "Cr3": -0.05, "Cr4": 0.04}, "mean_basin_volumes_Å3": {"V": 12.1, "Mo": 16.7, "Cr": 13.0}}, "structure": {"cell": {"a": 15.218, "b": 2.956, "c": 6.694, "beta": 105.47}, "sites": [["V", "4i", 0.2726, 0, 0.362], ["Mo", "2a", 0, 0, 0], ["Cr", "4i", 0.0909, 0, 0.4574], ["Cr", "4i", 0.1828, 0, 0.9088], ["Cr", "4i", 0.3635, 0, 0.819], ["Cr", "4i", 0.455, 0, 0.2749]], "relaxed_in": "r²SCAN", "starting_structure": "a calculated one from the Alexandria database"}, "ground_state": {"method": "r²SCAN", "program": "our DFT code", "energy_above_hull_meV_per_atom": 86, "magnetic_order": "antiferromagnetic"}, "run_times": {"this_property": ["Our DFT code, r²SCAN single point with Bader charges (22 atoms, 324 k-points, spin-polarised): 2.2 min on 16 vCPUs (AMD EPYC)."]}}